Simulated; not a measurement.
{"formula": "CaSiP2", "space_group": "P4_12_12", "property": "surface energy and band edges", "of": {"face": "(1 0 0)", "termination": "Ca0.5P0.5 (out of CaSi2P3), with P at 1.43 Å, Ca0.5Si2P2.5 (out of CaSi2P3) at 1.81 Å and Ca at 2.05 Å beneath it as cut"}, "method": {"name": "r²SCAN on a slab", "program": "dft"}, "notes": ["The cut isn't flat, but goes round some atoms.", "The cut breaks 12.7 Ca–P (2.94 to 3.17 Å) and 4.2 Si–P (2.23 to 2.27 Å) bonds per nm², for the two new faces together.", "The slab is bare and stoichiometric. A learned potential (PET-OMat) chose its cut and starting positions, from which r²SCAN relaxed it.", "The remaining notes are on the crystal's structure and ground state.", "The gap in r²SCAN is typically 20 to 30% too narrow, by our tests."], "caution": "Some of these results are doubtful; see the notes after them.", "structure": {"cell": {"a": 7.185, "c": 26.24}, "sites": [["Ca", "8b", 0.1229, 0.1544, 0.0689], ["Ca", "8b", 0.1286, 0.3444, 0.6858], ["Si", "8b", 0.1148, 0.627, 0.7943], ["Si", "8b", 0.1157, 0.124, 0.8], ["P", "4a", 0.3653, 0.3653, 0], ["P", "4a", 0.8831, 0.8831, 0], ["P", "8b", 0.0668, 0.8688, 0.8482], ["P", "8b", 0.072, 0.3821, 0.8474], ["P", "8b", 0.1132, 0.6324, 0.4917]], "relaxed_in": "r²SCAN", "starting_structure": "a calculated one from the Materials Project", "slab": {"atoms": 128, "thickness_A": 14.4, "surface_cell": {"a": 7.18, "b": 26.24, "gamma": 90.0}}}, "values": {"surface_energy_J_per_m2": null, "ionisation_energy_eV": null, "electron_affinity_eV": null}, "ground_state": {"method": "r²SCAN", "program": "dft", "energy_above_hull_meV_per_atom": 14, "magnetic_order": "none"}, "notes_on_the_results": {"notes": ["More than 3.5 Å below the face, neighbouring atoms move 0.5 Å against each other as the slab relaxes, so it may no longer be a piece of this crystal. So its figures are unreliable, and none is given as a value.", "The remaining notes are on the crystal's structure and ground state.", "An estimate puts this formula's other structure higher. It rests on a stored DFT result in the DFT code's r²SCAN+rVV10, shifted by a fit to the scale of the DFT code's r²SCAN. Only the shift depends on a structure that a learned potential relaxed."], "on_the_method": {"known_error": "None applies, since it gives no value."}}, "run_times": {"this_property": ["The learned potential PET-OMat, first guess at the structure, which DFT may not use (64 atoms): 10 s on 4 vCPUs (AMD EPYC).", "The learned potential PET-OMat, screening and relaxations of candidate slabs, 4 runs: from 3.7 min (at most 128 atoms, 1 face) to 8.2 min (at most 200 atoms, 5 faces) on 16 vCPUs (AMD EPYC), summing to 22 min.", "r²SCAN relaxation in a fixed cell, 3 runs (cell with vacuum): from 4 s (64 atoms, 9 k-points, 4 steps) to 19 s (128 atoms, 12 k-points, 9 steps) on one H100 GPU, summing to 31 s.", "r²SCAN relaxation in a fixed cell (128 atoms, 3 k-points, cell with vacuum, 12 steps): 4.6 min on 16 vCPUs (AMD EPYC).", "r²SCAN single point, 3 runs (64 atoms): from 29 s (9 k-points) to 2.8 min (9 k-points, cell with vacuum) on 4 vCPUs, summing to 5.9 min.", "r²SCAN single point, 2 runs: 7 s (128 atoms, 8 k-points, cell with vacuum) and 8 s (64 atoms, 176 k-points) on one H100 GPU.", "r²SCAN single point (128 atoms, 16 k-points, cell with vacuum): 5.6 min on 16 vCPUs (AMD EPYC).", "r²SCAN relaxation in a fixed cell, 4 runs (cell with vacuum): from 2.3 min (128 atoms, 9 k-points, 4 steps) to 26 min (192 atoms, 12 k-points, 8 steps) on 16 vCPUs, summing to 36 min.", "r²SCAN single point, 11 runs: from 13 s (64 atoms, 4 k-points, cell with vacuum) to 14 min (192 atoms, 16 k-points, cell with vacuum) on 16 vCPUs, summing to 62 min.", "r²SCAN single point with band energies, 5 runs: from 15 s (64 atoms, 9 k-points, bands at 1 k-point) to 28 min (192 atoms, 16 k-points, bands at 11 k-points, cell with vacuum) on 16 vCPUs (Intel Xeon), summing to 50 min.", "HSE06 single point with band energies (64 atoms, 9 k-points, bands at 2 k-points): 74 s on 32 vCPUs (Intel Xeon).", "HSE06 single point, 2 runs (cell with vacuum): 1.7 min (64 atoms, 4 k-points) and 20 min (128 atoms, 3 k-points) on 16 vCPUs.", "Together these used 55 vCPU-hours and 45 s of an H100.", "These runs were for 5 cuts of its faces together."]}}